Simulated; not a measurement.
{"formula": "Hf3N4", "space_group": "I-43d", "property": "a first look at the mean thermal expansion and, from orthorhombic up, each axis's", "method": {"name": "quasi-harmonic phonons in a learned potential, starting from the crystal as relaxed in r²SCAN", "program": "the learned potential PET-OMat", "settings": {"potential": "PET-OMat"}, "run_in": "PET-OMat", "by_quantity": ["bulk modulus: PET-OMat, Reuss's bound at 300 K, on a structure that the potential relaxed and DFT didn't", "Grüneisen parameter, linear thermal expansion: PET-OMat, quasi-harmonic to first order, on a structure that the potential relaxed and DFT didn't, at 300 K", "heat capacity: PET-OMat, quasi-harmonic to first order, at constant pressure, on a structure that the potential relaxed and DFT didn't, at 300 K", "mean linear thermal expansion: PET-OMat, quasi-harmonic to first order, on a structure that the potential relaxed and DFT didn't"], "in_general": "The potential, not DFT, relaxes the crystal, whose phonons are calculated with it pulled and pushed. Grüneisen's relation gives the expansion, at the volume of 0 K. A potential's phonons can change erratically with strain. Which axis expands most is often wrong. The potential gives the forces and stresses. Our own scripts relax the crystal and take its compliance and force constants by finite differences, phonopy interpolates those, and the scripts sum over the modes.", "caveats": ["This first-order formula was chosen here over the full quasi-harmonic one because it matched measured expansions better, and this crystal may have been among those compared."]}, "notes": ["Thermal expansion, quasi-harmonic to first order, in the learned potential PET-OMat, which learned PBE. The potential itself relaxed the crystal, to 10.82 Å³ per atom, and every value here is for that structure, which DFT didn't relax. The phonons are on a dense mesh, with the crystal pulled and pushed a little. It leaves out electrons, spins, defects, melting and other changes of phase, and any anharmonicity beyond the modes' shift with strain."], "values": {"mean_linear_thermal_expansion_at_300_K_by_a_learned_potential_in_10⁻⁶/K": 10.0, "mean_linear_thermal_expansion_from_300_to_1000_K_by_a_learned_potential_in_10⁻⁶/K": 11.3, "mean_Grüneisen_parameter_at_300_K_by_a_learned_potential": 2.03, "thermal_pressure_coefficient_at_300_K_by_a_learned_potential_in_MPa/K": 5.92, "Reuss_bulk_modulus_at_300_K_by_a_learned_potential_in_GPa": "186.6 (and 210.7 at 0 K without vibrations)", "heat_capacity_at_constant_pressure_at_300_K_by_a_learned_potential_in_J/(K·mol_of_atoms)": 19.4, "thermal_expansion_along_a_at_300_K_by_a_learned_potential_in_10⁻⁶/K": 10.0, "thermal_expansion_along_b_at_300_K_by_a_learned_potential_in_10⁻⁶/K": 10.0, "thermal_expansion_along_c_at_300_K_by_a_learned_potential_in_10⁻⁶/K": 10.0}, "structure": {"cell": {"a": 6.708}, "sites": [["Hf", "12a", 0.375, 0, 0.25], ["N", "16c", 0.0649, 0.0649, 0.0649]], "relaxed_in": "r²SCAN", "starting_structure": "a measured one from the Crystallography Open Database"}, "notes_on_the_results": {"notes": ["At 300 K the mean linear coefficient is 10.0 × 10⁻⁶/K. The mean coefficient is 5.6 at 100 K, 8.5 at 200 K, 10.7 at 400 K, 11.1 at 500 K, 11.5 at 700 K, 11.8 at 1000 K and 11.8 at 1300 K, and averages 11.3 from 300 to 1000 K. The modes and the stiffness are kept as at 0 K, so a real crystal's coefficient usually rises further when hot.", "At 300 K the coefficient is the mean Grüneisen parameter, 2.03, times the heat capacity, 2.91 J/(K cm³), over three times the bulk modulus, 197.6 GPa by Reuss's bound, all at the volume that zero-point motion gives at 0 K. The first two multiply to the thermal pressure coefficient, by which the pressure rises at fixed volume: 5.92 MPa/K.", "The lowest third of the modes, at 125 cm⁻¹ on average and with 98% of their kinetic energy on Hf, have a Grüneisen parameter of 2.81, and add 5.8 × 10⁻⁶/K to the mean coefficient. For the middle third (70% on N, and so perhaps on both sides of a gap in the spectrum) those are 1.66 and 2.8, and for the highest (584 cm⁻¹, 99% on N) 1.19 and 1.4.", "Zero-point motion changes the static crystal's volume by +0.69%, and warming to 300 K by a further +0.58%. That takes the bulk modulus from the static crystal's 210.7 GPa to 186.6. The heat capacity at 300 K is 19.1 J/(K·mol of atoms) at constant volume, and 19.4 at constant pressure."]}, "run_times": {"this_calculation": ["The learned potential PET-OMat, relaxation (14 atoms): 8 s on 4 vCPUs (Intel Xeon).", "The learned potential PET-OMat, relaxation, and quasi-harmonic phonons in supercells (14-atom unit cell): 66 s on 4 vCPUs (Intel Xeon).", "Together these used 4.9 vCPU-minutes."]}}